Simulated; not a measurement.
{"formula": "Ba4Cu3SnO9", "space_group": "Pm-3n", "property": "relaxed structure and formation energy", "method": {"name": "r²SCAN+U (U = 3 eV on Cu)", "program": "dft", "known_error": "On oxides, oxysalts and halides of mono- and divalent Cu in our tests, each left out of the fit of its elements' energies, it missed measured formation enthalpies by 0.02 eV per atom on average. Its competing phases and elements may have used any of our builds. Put on one zero, their energies agreed within 0.13 meV per atom in nine of ten, but about one magnetic run in fifty ended in another state."}, "notes": ["A learned potential took the relaxation's first steps, and DFT finished it. No distortion of lower symmetry was looked for, except any that an order of spins or orbitals brings, so the crystal may be unstable against one.", "The values with spin–orbit coupling rest on a further run, with no atom moved and the spins started along c. All the others leave it out.", "The hull is built from a list of measured and predicted phases of these elements, in the same method. Most of those were relaxed by a learned potential and then loosely by DFT, which in a few left the potential's cell as it was.", "The energies of the metals with a U, and of O₂, F₂ and Cl₂, each have a shift that is fitted to measured formation enthalpies.", "A label such as O1 counts that element's sites, in the structure's order.", "The formation energy is relative to bcc Ba, Cu's fitted energy, grey Sn and O₂'s fitted energy.", "Our list of phases has no other structure of this formula, so none was compared.", "The relaxed crystal is itself among the listed phases, one from the Materials Project.", "In our tests on ten oxides and oxychlorides of divalent Cu, the gap in r²SCAN with a U missed measured ones by 0.4 eV on average, and was from 1.0 too narrow to 0.4 too wide.", "r²SCAN+U can choose the wrong magnetic order, or give one to a crystal that really has none."], "caution": "Some of these results are doubtful; see the notes after them.", "structure": {"cell": {"a": 7.987}, "sites": [["Ba", "8e", 0.25, 0.25, 0.25], ["Cu", "6b", 0, 0.5, 0.5], ["Sn", "2a", 0, 0, 0], ["O", "6c", 0.25, 0, 0.5], ["O", "12f", 0.2591, 0, 0]], "relaxed_in": "r²SCAN+U (U = 3 eV on Cu)", "before_relaxation": {"source": "a calculated one from the Materials Project", "space_group": "Pm-3n", "cell": {"a": 8.085}, "sites": [["Ba", "8e", 0.25, 0.25, 0.25], ["Cu", "6b", 0, 0.5, 0.5], ["Sn", "2a", 0, 0, 0], ["O", "6c", 0.25, 0, 0.5], ["O", "12f", 0.2606, 0, 0]]}}, "values": {"formation_energy_eV_per_atom": -2.071, "energy_above_hull_meV_per_atom": 35, "band_gap_eV": 0.92, "gap_is_direct": false, "least_direct_gap_eV": 1.24, "density_g_per_cm3": 6.53, "volume_Å3_per_atom": 14.99, "magnetic_order": "antiferromagnetic", "kind_of_order_is_decided_in_this_method": true, "net_moment_μB_per_formula_unit": 0.0, "formation_energy_with_spin_orbit_eV_per_atom": -2.07, "band_gap_with_spin_orbit_eV": 0.93, "dimensions_of_bonding": 3, "is_polar": false, "nearest_neighbours_Å": {"Cu–O": 1.92, "Sn–O": 2.07, "Ba–O": 2.82}, "neighbours": {"Ba": "9 O at 2.82 Å", "Cu": "4 O (2 at 1.92 and 2 at 2.00 Å) [CuO₄ square]", "Sn": "6 O at 2.07 Å [SnO₆ octahedron]", "O1": "2 Cu at 2.00 Å (180° apart) and 4 Ba at 2.82 Å", "O2": "1 Cu at 1.92 Å, 1 Sn at 2.07 Å (Cu–O–Sn 180°) and 4 Ba at 2.82 Å"}, "shortest_distances_of_other_pairs_Å": {"Ba–Cu": 3.46, "Ba–Sn": 3.46, "Ba–Ba": 3.99, "Cu–Cu": 3.99, "Cu–Sn": 3.99}, "lowest_mixture_of_other_formulas": [{"formula": "BaCuO2", "space_group": "Cmcm", "share_of_atoms": 0.471, "formation_energy_eV_per_atom": -1.914, "structure_is_from": "the Materials Project"}, {"formula": "Ba2SnO4", "space_group": "I4/mmm", "share_of_atoms": 0.412, "formation_energy_eV_per_atom": -2.696, "structure_is_from": "the Materials Project"}, {"formula": "CuO", "space_group": "C2/c", "share_of_atoms": 0.118, "formation_energy_eV_per_atom": -0.813, "structure_is_from": "the Materials Project"}], "energy_above_that_mixture_meV_per_atom": 35}, "notes_on_the_results": {"notes": ["Through its 9 O, Ba shares faces with 6 Ba and 2 Sn, edges with 6 Cu, and corners with 9 Ba. Through its 4 O, Cu shares edges with 8 Ba, and corners with 2 Cu (Cu–O–Cu 180°) and 2 Sn. Through its 6 O, Sn shares faces with 8 Ba, and corners with 6 Cu.", "Occupations of the d shells' natural orbitals, out of 1 for each spin, with U = 3 eV on Cu: Cu, majority 1.00 × 3, 0.98, 0.97 and minority 1.00 × 3, 0.97, 0.45.", "The electrons with a U may settle in several states, and this is the lowest that a search found in this cell.", "The band gap is indirect, from a point near k = (0.5, 0.29, 0.02) to Γ. The least direct gap lies at Γ. Here k is in the reciprocal axes of the conventional cell."]}, "run_times": {"relaxation_and_ground_state": ["The learned potential PET-MAD, first guess at the structure, which DFT may not use (34 atoms): 16 s on 4 vCPUs (AMD EPYC).", "r²SCAN+U single point, 3 runs (34 atoms): from 16 s (54 k-points, light settings) to 24 s (3×3×3 k-mesh, spin-polarised) on 4 vCPUs (AMD EPYC), summing to 60 s.", "r²SCAN+U single point, 16 runs (spin-polarised): from 13 s (34 atoms, 54 k-points, light settings) to 2.0 min (34 atoms, 256 k-points) on 16 vCPUs (AMD EPYC), summing to 7.6 min.", "r²SCAN+U search for the lowest filling of the orbitals, 2 runs (34 atoms, spin-polarised, light settings): 55 s (8 k-points) and 2.1 min (2×2×2 k-mesh) on 4 vCPUs (AMD EPYC).", "r²SCAN+U relaxation, 2 runs (34 atoms, spin-polarised, 5 steps): 34 s (5×5×5 k-mesh) and 50 s (54 k-points) on 16 vCPUs (AMD EPYC).", "r²SCAN+U single point with band energies, 4 runs (34 atoms, spin-polarised): from 30 s (36 k-points, bands at 15 k-points) to 86 s (5×5×5 k-mesh, bands at 84 k-points) on 16 vCPUs (AMD EPYC), summing to 3.6 min.", "r²SCAN+U+SOC single point with band energies (34 atoms, 36 k-points, bands at 15 k-points): 94 s on 16 vCPUs (AMD EPYC).", "Together these used 4.1 vCPU-hours."]}}